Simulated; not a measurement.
{"material": "amorphous Y₀.₇Zr₀.₃O₁.₄₁N₀.₁₆ on Si", "family": "amorphous insulators on silicon, germanium and other cubic channels", "design": {"channel": "Si", "host": "Y", "guest": "Zr", "share": 0.3, "nitrogen": 0.1}, "what": "band alignment of amorphous Y₀.₇Zr₀.₃O₁.₄₁N₀.₁₆ and Si(001), as the mean of 10 stacks", "method": "A stack is periodic, with two abrupt interfaces on Si(001), and has no native oxide, interlayer, hydrogen or fixed charge. The insulator has just enough extra anions to take the electrons of the faces' cut bonds. The insulator was melted and quenched between the faces by the learned potential PET-MAD, with every mass set to 25 u, under restraints that keep the channel whole, its back bonds free of anions, the anions apart and the film unpolarised. Then r²SCAN relaxed it for up to about eight steps at one k-point, with the channel's inner planes held, and lined up the two sides by the potentials at their atoms. The insulator's edges are medians over 6 cells of the glass alone, which PET-MAD quenched and r²SCAN relaxed. They are from PBE0 with 1/ε∞ of exact exchange, in one snapshot of PET-MAD's zero-point and 300 K vibrations. The channel's edges are HSE06's at r²SCAN's lattice, with the valence edge raised as spin–orbit coupling raises r²SCAN's. The code is our DFT code, but for the channel's lattice and spin–orbit shift and the glass's ε∞, which are VASP's. The optical permittivity is from r²SCAN in VASP.", "check_against_measurements": {"summary": "This method failed its check, against internal photoemission from one group on 12 channels and photoemission from seven groups on silicon. Between channels, a change in the insulator's conduction edge over the channel's valence edge was 0.68 eV off (root mean square), where 0.5 was allowed and predicting no change gives 0.70. A change of insulator was 0.69 eV off for electrons, against 0.64, and 0.87 for holes, against 0.92. Without silica, both were about twice as far off as predicting no change. Against internal photoemission, the conduction edges of insulators other than silica lay 0.5 eV too low on silicon, on average, and 0.5 eV too high on germanium. Barriers for holes were 0.7 eV too high on average, and Al₂O₃'s and HfO₂'s on silicon 0.9 to 2.3 eV too high. Nine of the alloy channels weren't compared, SiGe among them. The channel's gap, which the barrier for electrons subtracts, is unchecked, as are the density, the permittivity and the bonds.", "properties": {}}, "caveats": ["The potential feels no long-range field, and it sets where the ions near the interface end up, and so the interface's dipole. Melting eight pairs again in r²SCAN moved their mean barriers by up to 0.7 eV, and the standard errors leave that out.", "A stack has a gap if r²SCAN gives it over 0.3 eV at its one k-point. The others are averaged in, and the mean is unsound if they are the majority.", "By our own rule, a cell is partly crystallised if its cations' strongest Bragg peak is over half a perfect crystal's. Glassy ones have 0.15 to 0.4 of it, and some lie between.", "The hybrid's gaps of these glasses can miss those of real films by about 2 eV either way. Silica's is 9.9 eV against a measured 8.9 (Afanas'ev and Stesmans, 2000)."], "against_photoemission": "This very pair wasn't compared. In the check's Y₂O₃ on Si, the insulator's conduction edge over the channel's valence edge is 0.13 eV below the median of 2 series of measurements (whose values span 0.4 eV), and the barrier for holes is 0.14 eV below the median of 2 series of measurements (whose values span 0.8 eV). Nitrogen moves the valence edge, and this design may miss by another amount.", "percent_of_stacks_with_a_gap": 100.0, "channel_gap_ev": 1.117, "values": {"electron_barrier_ev": 1.477, "hole_barrier_ev": 2.247, "insulator_gap_ev": 4.841, "density_g_cm3": 5.08, "optical_permittivity": 4.253}, "standard_errors_of_sampling": {"electron_barrier_ev": 0.124, "hole_barrier_ev": 0.15, "insulator_gap_ev": 0.145, "density_g_cm3": 0.037, "optical_permittivity": 0.019}, "standard_deviation_between_stacks_ev": 0.35, "with_the_glass_edges_from": {"r2scan": {"electron_barrier_ev": 0.98, "hole_barrier_ev": 1.418}, "hse06": {"electron_barrier_ev": 1.26, "hole_barrier_ev": 1.993}, "dielectric_dependent_pbe0_at_rest": {"electron_barrier_ev": 1.569, "hole_barrier_ev": 2.297}}, "partly_crystallised_but_counted_with_the_rest": {"stacks": "0 of 10", "cells_of_the_glass": "1 of 6"}, "definitions": "The barrier for holes is the channel's valence edge less the insulator's, and that for electrons is the insulator's conduction edge less the channel's. By our own rule, the glass's valence edge passes over one filled level for every 20 anions, which in oxides usually puts it 0.2 to 0.7 eV under the highest, and with nitrogen can put it further. Its conduction edge passes over up to as many empty levels that are spread over fewer than ten atoms.", "run_times": ["r²SCAN and HSE06 on the channel's crystal in our DFT code (8 atoms): 26 s on 16 vCPUs (Intel Xeon).", "melt, quench and vibrations of the glass with PET-MAD, 6 runs (103 atoms): 880 to 2,681 s each on 4 vCPUs (AMD EPYC, Intel Xeon).", "r²SCAN relaxation of the glass in our DFT code, 6 runs (103 atoms): 172 to 468 s each on 16 vCPUs (AMD EPYC, Intel Xeon).", "levels of the glass in our DFT code, once with HSE06 and twice with dielectric-dependent PBE0, 6 runs (103 atoms): 331 to 553 s each on 16 vCPUs (AMD EPYC, Intel Xeon).", "melt and quench of the insulator on the channel with PET-MAD, 10 runs (214 atoms): 528 to 1,082 s each on 16 vCPUs (AMD EPYC, Intel Xeon).", "r²SCAN relaxation of the stack in our DFT code, 10 runs (214 atoms): 134 to 259 s each on 16 vCPUs (AMD EPYC, Intel Xeon)."]}